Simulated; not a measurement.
{"series": "Quadrupole couplings: perfect cells of amorphous In–Ga–Zn oxide (In:Ga:Zn = 2:1:3)", "what_changes": "the cell, or the atom", "about": "These values are gathered from the members' own records, and the series may have further members that aren't given here. A pair of members is compared in the methods that have both. The methods disagree on it if two put it in opposite orders, each by more than any stated margin, and it's otherwise too close to tell if one is within that margin. Signs are counted likewise. A percentage is null where the mean size is within the margin. Agreement between methods doesn't show that they're right.", "quantities": [{"quantity": "the mean size of ¹¹⁵In's C_Q over a cell's atoms, in MHz", "methods_and_checks": ["Plane-wave PAW DFT in VASP 6.6.1, with the potentials In_d, Ga_d_GW, Zn, O and H, at 450 eV, in a periodic amorphous cell of about 72 metal atoms, made self-consistent at the one k-point (¼, ¼, ¼). Each run begins with a rough one in PBEsol, which in a charged cell gives a BRMIX warning, as it starts from neutral atoms. Every run is a single point at a structure that r²SCAN relaxed in our DFT code, in a cell that a learned potential had quenched. r²SCAN and LAK are meta-GGAs, and HSE06 is a screened hybrid. A quadrupole coupling, as NMR sees it, is C_Q = eQV_zz/h, where V_zz is the largest principal value in size of the electric field gradient at the nucleus, with the atoms at rest and no spin. η is that tensor's asymmetry, from 0 to 1, and near 1 the sign of C_Q means little. Q is 2.85783 for ²H, −25.58 for ¹⁷O, 772 for ¹¹⁵In, 107 for ⁷¹Ga and 122 for ⁶⁷Zn, in mb (Pyykkö, Mol. Phys. 116, 1328, 2018), the last good to 8%. The cores are frozen, so their polarisation is left out. Semicore r²SCAN frees the s and p shells under the metals' d shells, with their _sv_GW potentials at 520 eV. In, Ga and Zn count as bonded to O within 2.65, 2.35 and 2.5 Å, and to H within 2.45, 2.2 and 2.25, and H to O within 1.3. Against PySCF's r²SCAN with all electrons in 11 small molecules, the gradients at In, Ga and Zn were on average 10 to 12% too small with the usual potentials, and 2 to 4% with semicore ones, which free the next s and p shells. With either they were about 4% too small at O, and 3% too large at H. In four cells of amorphous InGaZnO₄, semicore potentials raised In's by 10%, Ga's by 9% and Zn's by 4%. No value here is corrected for that. In five defects' cells with the usual potentials, a cutoff of 600 eV or four k-points moved an element's in r²SCAN by under 1% on average. No larger cell was tried, and no second code has repeated a film. Against seven measured couplings of Zn, Ga and O in crystalline oxides and hydroxides, r²SCAN's median miss was 20%, which misses our bar of 15%, LAK's 20% and HSE06's 18%. r²SCAN's were 20 to 26% too small at three Ga, 43% at the one Zn, and up to 17% too large at three O. With semicore potentials, which we tried afterwards, its median miss was 18%. We found none at In or H, or in a film."], "members": [{"member": "cell 1", "r²SCAN": 196.0, "LAK": 195.0, "HSE06": 207.0, "semicore r²SCAN": 213.0}, {"member": "cell 2", "r²SCAN": 226.0, "LAK": 224.0, "HSE06": 239.0, "semicore r²SCAN": 244.0}, {"member": "cell 3", "r²SCAN": 181.0, "LAK": 179.0, "HSE06": 191.0, "semicore r²SCAN": 198.0}, {"member": "cell 4", "r²SCAN": 206.0, "LAK": 204.0, "HSE06": 218.0, "semicore r²SCAN": 225.0}, {"member": "cell 5", "r²SCAN": 187.0, "LAK": 185.0, "HSE06": 197.0, "semicore r²SCAN": 206.0}, {"member": "cell 6", "r²SCAN": 204.0, "LAK": 203.0, "HSE06": 215.0, "semicore r²SCAN": 224.0}, {"member": "cell 7", "r²SCAN": 207.0, "LAK": 205.0, "HSE06": 218.0, "semicore r²SCAN": 225.0}], "agreement": {"margin": 2.0, "all methods": {"on_each_member's_sign": {"agree": 7, "disagree": 0}, "on_each_pair's_order": {"agree": 18, "disagree": 0, "too_close_to_tell": 3}}, "LAK against r²SCAN": {"on_each_member's_sign": {"agree": 7, "disagree": 0}, "on_each_pair's_order": {"agree": 18, "disagree": 0, "too_close_to_tell": 3}, "mean_difference": -1.71, "mean_absolute_difference_as_percent_of_the_mean_size": 0.9, "mean_absolute_difference_in_changes_between_members_as_percent_of_their_mean_size": 2.7}, "HSE06 against r²SCAN": {"on_each_member's_sign": {"agree": 7, "disagree": 0}, "on_each_pair's_order": {"agree": 19, "disagree": 0, "too_close_to_tell": 2}, "mean_difference": 11.1, "mean_absolute_difference_as_percent_of_the_mean_size": 5.5, "mean_absolute_difference_in_changes_between_members_as_percent_of_their_mean_size": 7.0}, "semicore r²SCAN against r²SCAN": {"on_each_member's_sign": {"agree": 7, "disagree": 0}, "on_each_pair's_order": {"agree": 18, "disagree": 0, "too_close_to_tell": 3}, "mean_difference": 18.3, "mean_absolute_difference_as_percent_of_the_mean_size": 9.1, "mean_absolute_difference_in_changes_between_members_as_percent_of_their_mean_size": 7.6}}}, {"quantity": "the mean size of ⁷¹Ga's C_Q over a cell's atoms, in MHz", "methods_and_checks": ["Plane-wave PAW DFT in VASP 6.6.1, with the potentials In_d, Ga_d_GW, Zn, O and H, at 450 eV, in a periodic amorphous cell of about 72 metal atoms, made self-consistent at the one k-point (¼, ¼, ¼). Each run begins with a rough one in PBEsol, which in a charged cell gives a BRMIX warning, as it starts from neutral atoms. Every run is a single point at a structure that r²SCAN relaxed in our DFT code, in a cell that a learned potential had quenched. r²SCAN and LAK are meta-GGAs, and HSE06 is a screened hybrid. A quadrupole coupling, as NMR sees it, is C_Q = eQV_zz/h, where V_zz is the largest principal value in size of the electric field gradient at the nucleus, with the atoms at rest and no spin. η is that tensor's asymmetry, from 0 to 1, and near 1 the sign of C_Q means little. Q is 2.85783 for ²H, −25.58 for ¹⁷O, 772 for ¹¹⁵In, 107 for ⁷¹Ga and 122 for ⁶⁷Zn, in mb (Pyykkö, Mol. Phys. 116, 1328, 2018), the last good to 8%. The cores are frozen, so their polarisation is left out. Semicore r²SCAN frees the s and p shells under the metals' d shells, with their _sv_GW potentials at 520 eV. In, Ga and Zn count as bonded to O within 2.65, 2.35 and 2.5 Å, and to H within 2.45, 2.2 and 2.25, and H to O within 1.3. Against PySCF's r²SCAN with all electrons in 11 small molecules, the gradients at In, Ga and Zn were on average 10 to 12% too small with the usual potentials, and 2 to 4% with semicore ones, which free the next s and p shells. With either they were about 4% too small at O, and 3% too large at H. In four cells of amorphous InGaZnO₄, semicore potentials raised In's by 10%, Ga's by 9% and Zn's by 4%. No value here is corrected for that. In five defects' cells with the usual potentials, a cutoff of 600 eV or four k-points moved an element's in r²SCAN by under 1% on average. No larger cell was tried, and no second code has repeated a film. Against seven measured couplings of Zn, Ga and O in crystalline oxides and hydroxides, r²SCAN's median miss was 20%, which misses our bar of 15%, LAK's 20% and HSE06's 18%. r²SCAN's were 20 to 26% too small at three Ga, 43% at the one Zn, and up to 17% too large at three O. With semicore potentials, which we tried afterwards, its median miss was 18%. We found none at In or H, or in a film."], "members": [{"member": "cell 1", "r²SCAN": 15.0, "LAK": 15.1, "HSE06": 15.6, "semicore r²SCAN": 16.4}, {"member": "cell 2", "r²SCAN": 13.7, "LAK": 13.8, "HSE06": 14.3, "semicore r²SCAN": 15.0}, {"member": "cell 3", "r²SCAN": 13.6, "LAK": 13.6, "HSE06": 14.1, "semicore r²SCAN": 14.5}, {"member": "cell 4", "r²SCAN": 14.9, "LAK": 14.9, "HSE06": 15.5, "semicore r²SCAN": 16.3}, {"member": "cell 5", "r²SCAN": 16.7, "LAK": 16.8, "HSE06": 17.4, "semicore r²SCAN": 18.2}, {"member": "cell 6", "r²SCAN": 15.1, "LAK": 15.1, "HSE06": 15.6, "semicore r²SCAN": 16.4}, {"member": "cell 7", "r²SCAN": 16.0, "LAK": 16.1, "HSE06": 16.7, "semicore r²SCAN": 17.4}], "agreement": {"margin": 0.2, "all methods": {"on_each_member's_sign": {"agree": 7, "disagree": 0}, "on_each_pair's_order": {"agree": 17, "disagree": 0, "too_close_to_tell": 4}}, "LAK against r²SCAN": {"on_each_member's_sign": {"agree": 7, "disagree": 0}, "on_each_pair's_order": {"agree": 17, "disagree": 0, "too_close_to_tell": 4}, "mean_difference": 0.0571, "mean_absolute_difference_as_percent_of_the_mean_size": 0.4, "mean_absolute_difference_in_changes_between_members_as_percent_of_their_mean_size": 4.3}, "HSE06 against r²SCAN": {"on_each_member's_sign": {"agree": 7, "disagree": 0}, "on_each_pair's_order": {"agree": 17, "disagree": 0, "too_close_to_tell": 4}, "mean_difference": 0.6, "mean_absolute_difference_as_percent_of_the_mean_size": 4.0, "mean_absolute_difference_in_changes_between_members_as_percent_of_their_mean_size": 7.1}, "semicore r²SCAN against r²SCAN": {"on_each_member's_sign": {"agree": 7, "disagree": 0}, "on_each_pair's_order": {"agree": 17, "disagree": 0, "too_close_to_tell": 4}, "mean_difference": 1.31, "mean_absolute_difference_as_percent_of_the_mean_size": 8.8, "mean_absolute_difference_in_changes_between_members_as_percent_of_their_mean_size": 14.9}}}, {"quantity": "the mean size of ⁶⁷Zn's C_Q over a cell's atoms, in MHz", "methods_and_checks": ["Plane-wave PAW DFT in VASP 6.6.1, with the potentials In_d, Ga_d_GW, Zn, O and H, at 450 eV, in a periodic amorphous cell of about 72 metal atoms, made self-consistent at the one k-point (¼, ¼, ¼). Each run begins with a rough one in PBEsol, which in a charged cell gives a BRMIX warning, as it starts from neutral atoms. Every run is a single point at a structure that r²SCAN relaxed in our DFT code, in a cell that a learned potential had quenched. r²SCAN and LAK are meta-GGAs, and HSE06 is a screened hybrid. A quadrupole coupling, as NMR sees it, is C_Q = eQV_zz/h, where V_zz is the largest principal value in size of the electric field gradient at the nucleus, with the atoms at rest and no spin. η is that tensor's asymmetry, from 0 to 1, and near 1 the sign of C_Q means little. Q is 2.85783 for ²H, −25.58 for ¹⁷O, 772 for ¹¹⁵In, 107 for ⁷¹Ga and 122 for ⁶⁷Zn, in mb (Pyykkö, Mol. Phys. 116, 1328, 2018), the last good to 8%. The cores are frozen, so their polarisation is left out. Semicore r²SCAN frees the s and p shells under the metals' d shells, with their _sv_GW potentials at 520 eV. In, Ga and Zn count as bonded to O within 2.65, 2.35 and 2.5 Å, and to H within 2.45, 2.2 and 2.25, and H to O within 1.3. Against PySCF's r²SCAN with all electrons in 11 small molecules, the gradients at In, Ga and Zn were on average 10 to 12% too small with the usual potentials, and 2 to 4% with semicore ones, which free the next s and p shells. With either they were about 4% too small at O, and 3% too large at H. In four cells of amorphous InGaZnO₄, semicore potentials raised In's by 10%, Ga's by 9% and Zn's by 4%. No value here is corrected for that. In five defects' cells with the usual potentials, a cutoff of 600 eV or four k-points moved an element's in r²SCAN by under 1% on average. No larger cell was tried, and no second code has repeated a film. Against seven measured couplings of Zn, Ga and O in crystalline oxides and hydroxides, r²SCAN's median miss was 20%, which misses our bar of 15%, LAK's 20% and HSE06's 18%. r²SCAN's were 20 to 26% too small at three Ga, 43% at the one Zn, and up to 17% too large at three O. With semicore potentials, which we tried afterwards, its median miss was 18%. We found none at In or H, or in a film."], "members": [{"member": "cell 1", "r²SCAN": 23.1, "LAK": 23.5, "HSE06": 23.7, "semicore r²SCAN": 24.1}, {"member": "cell 2", "r²SCAN": 19.4, "LAK": 19.8, "HSE06": 20.0, "semicore r²SCAN": 20.2}, {"member": "cell 3", "r²SCAN": 22.7, "LAK": 23.2, "HSE06": 23.3, "semicore r²SCAN": 23.5}, {"member": "cell 4", "r²SCAN": 18.9, "LAK": 19.2, "HSE06": 19.5, "semicore r²SCAN": 19.6}, {"member": "cell 5", "r²SCAN": 21.2, "LAK": 21.6, "HSE06": 21.9, "semicore r²SCAN": 21.9}, {"member": "cell 6", "r²SCAN": 21.3, "LAK": 21.7, "HSE06": 21.8, "semicore r²SCAN": 22.1}, {"member": "cell 7", "r²SCAN": 22.0, "LAK": 22.4, "HSE06": 22.6, "semicore r²SCAN": 22.9}], "agreement": {"margin": 0.2, "all methods": {"on_each_member's_sign": {"agree": 7, "disagree": 0}, "on_each_pair's_order": {"agree": 20, "disagree": 0, "too_close_to_tell": 1}}, "LAK against r²SCAN": {"on_each_member's_sign": {"agree": 7, "disagree": 0}, "on_each_pair's_order": {"agree": 20, "disagree": 0, "too_close_to_tell": 1}, "mean_difference": 0.4, "mean_absolute_difference_as_percent_of_the_mean_size": 1.9, "mean_absolute_difference_in_changes_between_members_as_percent_of_their_mean_size": 3.0}, "HSE06 against r²SCAN": {"on_each_member's_sign": {"agree": 7, "disagree": 0}, "on_each_pair's_order": {"agree": 20, "disagree": 0, "too_close_to_tell": 1}, "mean_difference": 0.6, "mean_absolute_difference_as_percent_of_the_mean_size": 2.8, "mean_absolute_difference_in_changes_between_members_as_percent_of_their_mean_size": 3.0}, "semicore r²SCAN against r²SCAN": {"on_each_member's_sign": {"agree": 7, "disagree": 0}, "on_each_pair's_order": {"agree": 20, "disagree": 0, "too_close_to_tell": 1}, "mean_difference": 0.814, "mean_absolute_difference_as_percent_of_the_mean_size": 3.8, "mean_absolute_difference_in_changes_between_members_as_percent_of_their_mean_size": 6.5}}}, {"quantity": "the mean size of ¹⁷O's C_Q over a cell's atoms, in MHz", "methods_and_checks": ["Plane-wave PAW DFT in VASP 6.6.1, with the potentials In_d, Ga_d_GW, Zn, O and H, at 450 eV, in a periodic amorphous cell of about 72 metal atoms, made self-consistent at the one k-point (¼, ¼, ¼). Each run begins with a rough one in PBEsol, which in a charged cell gives a BRMIX warning, as it starts from neutral atoms. Every run is a single point at a structure that r²SCAN relaxed in our DFT code, in a cell that a learned potential had quenched. r²SCAN and LAK are meta-GGAs, and HSE06 is a screened hybrid. A quadrupole coupling, as NMR sees it, is C_Q = eQV_zz/h, where V_zz is the largest principal value in size of the electric field gradient at the nucleus, with the atoms at rest and no spin. η is that tensor's asymmetry, from 0 to 1, and near 1 the sign of C_Q means little. Q is 2.85783 for ²H, −25.58 for ¹⁷O, 772 for ¹¹⁵In, 107 for ⁷¹Ga and 122 for ⁶⁷Zn, in mb (Pyykkö, Mol. Phys. 116, 1328, 2018), the last good to 8%. The cores are frozen, so their polarisation is left out. Semicore r²SCAN frees the s and p shells under the metals' d shells, with their _sv_GW potentials at 520 eV. In, Ga and Zn count as bonded to O within 2.65, 2.35 and 2.5 Å, and to H within 2.45, 2.2 and 2.25, and H to O within 1.3. Against PySCF's r²SCAN with all electrons in 11 small molecules, the gradients at In, Ga and Zn were on average 10 to 12% too small with the usual potentials, and 2 to 4% with semicore ones, which free the next s and p shells. With either they were about 4% too small at O, and 3% too large at H. In four cells of amorphous InGaZnO₄, semicore potentials raised In's by 10%, Ga's by 9% and Zn's by 4%. No value here is corrected for that. In five defects' cells with the usual potentials, a cutoff of 600 eV or four k-points moved an element's in r²SCAN by under 1% on average. No larger cell was tried, and no second code has repeated a film. Against seven measured couplings of Zn, Ga and O in crystalline oxides and hydroxides, r²SCAN's median miss was 20%, which misses our bar of 15%, LAK's 20% and HSE06's 18%. r²SCAN's were 20 to 26% too small at three Ga, 43% at the one Zn, and up to 17% too large at three O. With semicore potentials, which we tried afterwards, its median miss was 18%. We found none at In or H, or in a film."], "members": [{"member": "cell 1", "r²SCAN": 2.9, "LAK": 2.76, "HSE06": 3.01, "semicore r²SCAN": 2.89}, {"member": "cell 2", "r²SCAN": 3.18, "LAK": 2.99, "HSE06": 3.33, "semicore r²SCAN": 3.17}, {"member": "cell 3", "r²SCAN": 3.13, "LAK": 2.95, "HSE06": 3.27, "semicore r²SCAN": 3.13}, {"member": "cell 4", "r²SCAN": 3.15, "LAK": 2.97, "HSE06": 3.28, "semicore r²SCAN": 3.14}, {"member": "cell 5", "r²SCAN": 3.18, "LAK": 2.98, "HSE06": 3.33, "semicore r²SCAN": 3.18}, {"member": "cell 6", "r²SCAN": 3.06, "LAK": 2.89, "HSE06": 3.2, "semicore r²SCAN": 3.06}, {"member": "cell 7", "r²SCAN": 3.2, "LAK": 3.01, "HSE06": 3.35, "semicore r²SCAN": 3.2}], "agreement": {"margin": 0.02, "all methods": {"on_each_member's_sign": {"agree": 7, "disagree": 0}, "on_each_pair's_order": {"agree": 15, "disagree": 0, "too_close_to_tell": 6}}, "LAK against r²SCAN": {"on_each_member's_sign": {"agree": 7, "disagree": 0}, "on_each_pair's_order": {"agree": 15, "disagree": 0, "too_close_to_tell": 6}, "mean_difference": -0.179, "mean_absolute_difference_as_percent_of_the_mean_size": 5.7, "mean_absolute_difference_in_changes_between_members_as_percent_of_their_mean_size": 19.3}, "HSE06 against r²SCAN": {"on_each_member's_sign": {"agree": 7, "disagree": 0}, "on_each_pair's_order": {"agree": 17, "disagree": 0, "too_close_to_tell": 4}, "mean_difference": 0.139, "mean_absolute_difference_as_percent_of_the_mean_size": 4.4, "mean_absolute_difference_in_changes_between_members_as_percent_of_their_mean_size": 14.3}, "semicore r²SCAN against r²SCAN": {"on_each_member's_sign": {"agree": 7, "disagree": 0}, "on_each_pair's_order": {"agree": 17, "disagree": 0, "too_close_to_tell": 4}, "mean_difference": -0.00429, "mean_absolute_difference_as_percent_of_the_mean_size": 0.1, "mean_absolute_difference_in_changes_between_members_as_percent_of_their_mean_size": 5.0}}}]}